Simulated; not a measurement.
{"formula": "CaPtZn", "space_group": "P6_3/mmc", "property": "electric field gradients and quadrupole couplings", "method": {"name": "r²SCAN", "program": "dft", "known_error": "These runs use's own PAW data, which differ from the ground state's."}, "notes": ["The gradients are for atoms at rest. Vzz is the tensor's principal value of largest size. A coupling is the size of eQVzz/h, for the isotope's tabulated quadrupole moment Q (Stone, IAEA, INDC(NDS)-0833, 2021).", "Spin–orbit coupling is left out, which can move the gradients at and beside Pt. In our tests it moved some heavy elements' by next to nothing, and Bi's in Bi₂Se₃ by over half.", "We haven't compared a gradient at Pt with measurement, so the known error doesn't cover it."], "caution": "Some of these results are doubtful; see the notes after them.", "structure": {"cell": {"a": 4.333, "c": 7.65}, "sites": [["Ca", "2a", 0, 0, 0], ["Pt", "2c", "1/3", "2/3", 0.25], ["Zn", "2d", "1/3", "2/3", 0.75]], "relaxed_in": "r²SCAN", "starting_structure": "a calculated one from the Open Quantum Materials Database"}, "values": {"sites": {"Ca": {"Vzz_1e21_V_per_m2": -1.49, "asymmetry": 0.0, "isotope": "43Ca", "quadrupole_coupling_size_MHz": 1.47, "highest_NQR_line_MHz": 0.315}, "Pt": {"Vzz_1e21_V_per_m2": 17.4, "asymmetry": 0.0, "Vzz_axis": "along c"}, "Zn": {"Vzz_1e21_V_per_m2": 9.66, "asymmetry": 0.0, "isotope": "67Zn", "quadrupole_coupling_size_MHz": 28.5, "highest_NQR_line_MHz": 8.55}}}, "ground_state": {"method": "r²SCAN", "program": "dft", "energy_above_hull_meV_per_atom": 61, "magnetic_order": "none"}, "notes_on_the_results": {"notes": ["By Löwdin's projections in the DFT code, Pt's d orbitals hold 9.35 electrons, and dxy + dx²−y² − (dxz + dyz)/2 − dz² is −0.06, with z along the axis of Vzz. These counts move charge from anions to cations, so they compare only between sites with like neighbours, and to about 0.03 electron. A positive imbalance makes Vzz more positive, but uneven p orbitals, which aren't counted, often outweigh it.", "The gradient at Pt is what is left of large parts that cancel.", "At Ca and Zn, a coarser mesh of k-points may change the gradient by up to a quarter, or by 0.04 × 10²¹ V/m² where it is small.", "The remaining notes are on the crystal's structure and ground state.", "The crystal lies 61 meV per atom above another structure of this formula, one built by analogy with a form of CaPdZn, in space group Pnma."]}, "run_times": {"this_property": ["r²SCAN single point with electric field gradients (6 atoms, 3,971 k-points): 77 s on 4 vCPUs (Intel Xeon).", "r²SCAN single point with electric field gradients on a coarser k-mesh as a check (6 atoms, 2,025 k-points): 26 s on 4 vCPUs (Intel Xeon).", "r²SCAN single point (6 atoms, 1,008 k-points): 24 s on 4 vCPUs (Intel Xeon).", "Together these used 8.5 vCPU-minutes."]}}